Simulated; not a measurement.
{"formula": "KCuPuCl6", "space_group": "P-1", "property": "magnetic ground state among collinear orders", "method": {"name": "r²SCAN+U+rVV10 (U = 3 eV on Cu)", "program": "dft", "known_error": "It can choose the wrong order, or give one to a crystal that really has none, and on three antiferromagnets of divalent Cu in our tests, r²SCAN with a U made the strongest coupling 1.3 to 1.9 times the measured one."}, "notes": ["The moments are spins alone, and a site's is that within a sphere whose radius is about 0.4 of its atom's shortest bond.", "A label such as Cl6 counts that element's sites, in the structure's order.", "The values with spin–orbit coupling rest on a further run, with no atom moved and the spins started along c. All the others leave it out. A small change in an actinide's spin doesn't show that the coupling matters little.", "The polarisation is averaged over about 0.1 eV.", "A partly filled 5f shell has several states in r²SCAN, and a calculation can end in one that is up to 0.1 eV per atom above the lowest, with another gap and another ranking of the magnetic orders. An order of the 5f electrons can distort a crystal far more here than it really does: in our tests it strained a cubic one by 3.5%.", "The moments on plutonium are the spins alone, without the orbital moment, which opposes the spin and is usually as large or larger. The real moments on plutonium, and their order, may be quite different, or they may vanish. With five 5f electrons plutonium's real moment is about 1 μB at most, and with six it is zero, so a larger spin here doesn't mean a larger real moment."], "caution": "Some of these results are doubtful; see the notes after them.", "structure": {"cell": {"a": 6.483, "b": 6.513, "c": 13.464, "alpha": 90.87, "beta": 91.43, "gamma": 116.16}, "sites": [["K", "1a", 0, 0, 0], ["K", "1b", 0, 0, 0.5], ["Cu", "2i", 0.3308, 0.672, 0.2493], ["Pu", "2i", 0.3411, 0.6605, 0.7503], ["Cl", "2i", 0.0001, 0.6514, 0.1515], ["Cl", "2i", 0.0041, 0.3797, 0.367], ["Cl", "2i", 0.3458, 0.9986, 0.3479], ["Cl", "2i", 0.3527, 0.3929, 0.1335], ["Cl", "2i", 0.3779, 0.0021, 0.8664], ["Cl", "2i", 0.3885, 0.3513, 0.6361]], "relaxed_in": "r²SCAN+U+rVV10 (U = 3 eV on Cu)", "starting_structure": "a calculated one from the Alexandria database"}, "values": {"magnetic_order": "ferromagnetic", "kind_of_order_is_decided_in_this_method": false, "net_moment_μB_per_formula_unit": 4.0, "magnetisation_T": 0.18, "site_moments_μB": {"Cu": -0.25, "Pu": 4.16, "Cl6": -0.05, "Cl3": -0.04, "Cl4": -0.05, "Cl1": -0.04}, "spin_polarisation_at_fermi_level_percent": 100, "whole_band_gap_of_the_insulating_spin_eV": 2.82, "with_spin_orbit": {"sizes_of_spin_moments_μB": {"Cu": 0.2, "Pu": 3.92}, "net_spin_moment_μB_per_formula_unit": 3.85}, "without_it_on_the_same_k_points": {"sizes_of_spin_moments_μB": {"Cu": 0.25, "Pu": 4.16}, "net_spin_moment_μB_per_formula_unit": 4.0}, "list_of_orders_from_another_structure_or_filling": [{"order": "spins opposed in 2/3 of the Pu–Pu pairs at 6.65 Å and half at 7.71 Å", "energy_meV_per_magnetic_atom": -62}, {"order": "spins opposed in 2/3 of the Pu–Pu pairs at 6.65 Å and 1/3 at 7.71 Å", "energy_meV_per_magnetic_atom": -62}, {"order": "spins opposed in 2/3 of the Pu–Pu pairs at 6.65 Å and 2/3 at 7.71 Å", "energy_meV_per_magnetic_atom": -62}, {"order": "parallel spins", "energy_meV_per_magnetic_atom": 0}]}, "ground_state": {"method": "r²SCAN+U+rVV10", "program": "dft", "energy_above_hull_meV_per_atom": 58}, "notes_on_the_results": {"notes": ["By their coarse meshes of k-points, the list's energies can be several meV off.", "The crystal's structure is within 0.1 Å of space group C2/c.", "The crystal's relaxation began in space group P-31c with 18 atoms in the primitive cell, and didn't keep that symmetry.", "The magnetic order is undecided, since the lowest states are too close to rank with confidence. One of them has opposed spins and no net moment, and the values are for another.", "This is the lowest state found from six collinear starts. The list's distances and energies, per Pu, are from rougher runs with fewer k-points, on the structure to which parallel spins first relaxed. With the two compared states relaxed and with the full k-points, the best other state (spins opposed in none of the pairs at 6.65 Å and all at 7.71 Å) lies 0.2 meV per Pu higher. The list leaves out further states, from 0.0 up.", "Parallel spins gain 130 meV per Pu by a distortion that changes the crystal's symmetry, to which an opposed order led, and the comparison allows for that. Much of that gain may come from another filling of the f orbitals, and not from the atoms' moves.", "The list is from before parallel spins gained 130 meV per Pu, so its differences hold much of that gain, and aren't couplings of the spins.", "The electrons with a U may settle in several states, and this is the lowest that a search found in this cell.", "The ground state's Fermi level lies about 0.2 eV above a gap of about 0.6 eV, with 2 electrons between them for every 18 atoms, and about 0.2 eV below a gap of about 0.3 eV, with 2 holes between them for every 18 atoms. It is a half-metal, with its gap in the minority spin. r²SCAN puts the filled 5f levels of plutonium too high and the empty ones too low, which can close a gap, and then makes its magnetic order and spin polarisation unreliable.", "The crystal comes out as a metal with its U, which suits insulators: a U favours moments, and an order of charges or orbitals that would open a gap can be missed."]}}